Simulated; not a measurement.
{"formula": "WCo3", "space_group": "I4/mmm", "property": "magnetic ground state among collinear orders", "method": {"name": "r²SCAN", "program": "dft", "known_error": "On metals of V to Ni other than oxides and halides in our tests, it told rightly whether a magnet has a net moment or is an antiferromagnet in 82 of 96, made strong magnets' net moments 14% too large on average, and gave moments to 13 of 22 that have no magnetic order. Its competing phases and elements may have used one too. Put on one zero, their energies agreed within 0.13 meV per atom in nine of ten, but about one magnetic run in fifty ended in another state."}, "notes": ["The moments are spins alone, and a site's is that within a sphere whose radius is about 0.4 of its atom's shortest bond.", "A label such as Co1 counts that element's sites, in the structure's order.", "The values with spin–orbit coupling rest on a further run, with no atom moved and the spins started along c. All the others leave it out.", "Moments that are too large can reverse the polarisation's sign, as they do in iron.", "r²SCAN puts the magnetic metals Cr, Fe and Co too low in energy beside many of their compounds, so one that has been made can seem unstable, most of all where that element is among its competing phases.", "In our tests r²SCAN made most magnetic metals' net moments too large, a few by over half. A weak moment can be several times too large, and even a large one may not be real."], "caution": "Some of these results are doubtful; see the notes after them.", "values": {"magnetic_order": "ferromagnetic", "kind_of_order_is_decided_in_this_method": true, "net_moment_μB_per_formula_unit": 2.17, "magnetisation_T": 0.55, "site_moments_μB": {"W": -0.18, "Co1": 1.47, "Co2": 0.56}, "spin_polarisation_at_fermi_level_percent": -29, "with_spin_orbit": {"sizes_of_spin_moments_μB": {"W": 0.18, "Co": {"from": 0.56, "to": 1.46}}, "net_spin_moment_μB_per_formula_unit": 2.16}, "without_it_on_the_same_k_points": {"sizes_of_spin_moments_μB": {"W": 0.18, "Co": {"from": 0.56, "to": 1.47}}, "net_spin_moment_μB_per_formula_unit": 2.16}, "list_of_orders": [{"order": "parallel spins", "energy_meV_per_magnetic_atom": 0}, {"order": "spins opposed in 1/4 of the Co1–Co2 pairs at 2.53 Å, 1/4 of the Co2–Co2 pairs at 2.55 Å, half of the Co1–Co1 pairs at 3.60 Å and half at 4.37 Å (0.8 to 1.5 μB on Co)", "energy_meV_per_magnetic_atom": 17.0}, {"order": "spins opposed in 1/4 of the Co1–Co2 pairs at 2.53 Å, half of the Co2–Co2 pairs at 2.55 Å, half of the Co1–Co1 pairs at 3.60 Å and half at 4.37 Å", "energy_meV_per_magnetic_atom": 25}]}, "structure": {"cell": {"a": 3.602, "c": 7.093}, "sites": [["W", "2a", 0, 0, 0], ["Co", "2b", 0, 0, 0.5], ["Co", "4d", 0, 0.5, 0.25]], "relaxed_in": "r²SCAN", "starting_structure": "a calculated one from the Open Quantum Materials Database"}, "ground_state": {"method": "r²SCAN", "program": "dft", "energy_above_hull_meV_per_atom": 137}, "notes_on_the_results": {"notes": ["By their coarse meshes of k-points, the list's energies can be several meV off.", "The polarisation is averaged over about 0.1 eV, and is negative since it favours the minority spin.", "Another structure of this formula, a measured one (COD 1524836) in space group P6_3/mmc, lies 49 meV per atom below the crystal.", "This is the lowest state found from 11 collinear starts. The list's distances and energies, per Co, are from rougher runs with fewer k-points, on the structure relaxed from parallel spins. With the two compared states relaxed and with the full k-points, the best other state of short period lies 19.4 meV per Co higher. An order that turns over less often, as with two layers up and two down, lies closer to parallel spins, at +15.3 meV per Co with the full k-points, but isn't counted as the best other state. The list leaves out further states, from +33 up."]}}